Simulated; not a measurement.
{"step": "CH2NH* → CHNH* + H*", "face": "ε-TaN(10-11)", "about": "Part of a network of reactions for the thermal atomic layer deposition of TaN on itself. The slab was cut from the crystal at rev-vdW-DF2's lattice (a = 5.210, c = 2.913 Å), and is 9.2 Å thick, with its lowest 58% of atoms held and N outermost. In rev-vdW-DF2 it had the lowest surface energy of 12 endings with the film's own formula, of 4 low-index faces that aren't polar, each in its smallest cell. In rev-vdW-DF2's tests of this slab with Cl, CO and an adatom, a finer k-mesh than the energies' moved an energy of adsorption by up to 0.02 eV (0.7%), a wider cell (where the site was the same) by 0.006 eV (0.3%), and more held layers by 0.03 eV (1.1%), where the percentages are of those energies' mean size. Vibrations are taken on a rigid slab, so by the reduced mass the stretch of a bond to one of its N, other than H's, can be a quarter or more too low. The film is taken to be this form of the crystal, though it may grow in another, or be amorphous.", "method": "Plane-wave PAW DFT in our DFT code. rev-vdW-DF2 made the structures and vibrations, from starts that learned potentials proposed, and r²SCAN+rVV10, optB88-vdW and RPBE are single points on those structures. optB88-vdW is close kin to rev-vdW-DF2, so their agreement shows little, and RPBE has no dispersion, so it binds large fragments too weakly. A star marks what is adsorbed. Each fragment is alone in its cell on a clean face, where a film that grows is crowded and rough. Energies are electronic, with no zero-point energy unless they say so. The slab is Ta48N48, with its lowest 56 atoms held, in a cell of 1.12 nm² by 25 Å, with a dipole correction. Its k-mesh is 2×2 shifted for structures and 3×3 shifted for energies, which are extrapolated from a Gaussian smearing of 0.2 eV. Each energy had a search for lower electronic states. rev-vdW-DF2's also tested for a magnet, and the other methods have spin only where it found one. Wavenumbers are with the slab held still, so by the reduced mass the stretch of a bond to one of its atoms is too low, by up to about half where that atom is much the lighter. Reactants and products are each at their lowest found, and apart, from runs that aren't among those timed here. Free molecules and solids were relaxed in rev-vdW-DF2 too, in cells and meshes of their own, and each method has one cutoff for them and the slab. Atoms count as bonded within 1.22 times the sum of their covalent radii plus 0.1 Å, and hollows of different stacking aren't told apart.", "search": "The learned potential PET-MAD began 18 scans and 40 guesses with the bonds half made, and refined the lowest, which it also tried at 24 other places. Another learned potential climbed from 32 copies of the lowest tops. DFT tried 3 of the lowest paths, and a lower one may exist. Moves between sites and conformers are taken to be faster than the step. One calculator jumped between all these structures, which is the likely cause of any warning on its trajectory's energy.", "known_errors": ["Against 15 barriers of small molecules on Ru, Rh, Ir and NiAl, derived from measurements (three are those of functionals that match molecular beams, one of them RPBE), the mean absolute error was 0.41 eV (46% of the mean size) in rev-vdW-DF2, 0.50 (55%) in r²SCAN+rVV10, 0.35 (39%) in optB88-vdW and 0.16 (18%) in RPBE. On average rev-vdW-DF2 put the 7 from the gas 0.56 eV (77%) too low, the 5 splittings on the surface 0.29 eV (31%) too low and the 3 recombinations 0.28 eV (22%) too high. In rev-vdW-DF2, 29 differences between them of over 0.2 eV (0.87 on average) were 58% off, and 86% had the right sign. So rev-vdW-DF2 missed our pass mark (0.2 eV and 25%, with differences under 50% off and 85% right in sign). RPBE met it. Trends between faces are barely tested. No measured case had a halogen, a precursor or a large ligand, or was on Mo or a silicide.", "A random 162 steps were searched again on PET-MAD alone, about three times as hard and from another seed. In rev-vdW-DF2 its top was over 0.1 eV lower (about 14% of a typical barrier) in 24, and that much higher in 11. Only 10 of the lower ones were converged saddles that lead to the products, and those were at most 0.5 eV lower.", "As a test of the program alone, VASP made r²SCAN+rVV10 single points on the same structures for 1099 steps of smaller fragments without spin. Its barriers differed from our DFT code's by a mean 0.004 eV (0.6% of their mean size), and by at most 0.03."], "outcome": "The top is a saddle that was converged on DFT's forces, with a negative curvature along its mode. DFT relaxations from its two sides gave the structures before and after it. Those could stop at 0.05 eV/Å, so either may be a shelf and no true minimum.", "top_above_the_reactants_eV": {"rev-vdW-DF2": 0.56, "r²SCAN+rVV10": 0.62, "optB88-vdW": 0.55, "RPBE": 0.64, "range": "0.09 eV, 15% of their mean size (0.07 eV without RPBE)"}, "top_above_the_free_molecule_eV": {"rev-vdW-DF2": -2.78, "r²SCAN+rVV10": -3.04, "optB88-vdW": -2.76, "RPBE": -1.81, "range": "1.23 eV, 47% of their mean size (0.28 eV without RPBE)", "signs": "agree"}, "reaction_energy_eV": {"rev-vdW-DF2": -0.63, "r²SCAN+rVV10": -0.69, "optB88-vdW": -0.63, "RPBE": -0.53, "range": "0.16 eV, 26% of their mean size (0.06 eV without RPBE)", "signs": "agree"}, "rates": {"about": "By transition-state theory, at kT/h over the highest in free energy of the top and the two sides, with no tunnelling, diffusion or count of equivalent paths. Where two fragments meet, a constant is per site, and is to be multiplied by both coverages. The adsorbate's atoms vibrate harmonically on a rigid slab, with imaginary modes and those under 50 cm⁻¹ raised to that, which understates the entropy of what is loosely bound.", "°C": [200, 300, 400], "forward": {"rev-vdW-DF2_zero_point_change_to_the_top_eV": -0.12, "rev-vdW-DF2_prefactor_over_the_top_at_300_°C_per_s": "5.8e+12", "log10_rate_constant_per_s": {"rev-vdW-DF2": [8.1, 8.9, 9.5], "r²SCAN+rVV10": [7.4, 8.3, 9.0], "optB88-vdW": [8.1, 9.0, 9.6], "RPBE": [7.3, 8.3, 9.0], "range": [0.8, 0.7, 0.6], "range_without_RPBE": [0.7, 0.7, 0.6]}}, "backward": {"rev-vdW-DF2_zero_point_change_to_the_top_eV": -0.03, "rev-vdW-DF2_prefactor_over_the_top_at_300_°C_per_s": "7.8e+12", "log10_rate_constant_per_s": {"rev-vdW-DF2": [0.5, 2.7, 4.2], "r²SCAN+rVV10": [-0.9, 1.6, 3.3], "optB88-vdW": [0.5, 2.7, 4.2], "RPBE": [0.7, 2.9, 4.4], "range": [1.6, 1.3, 1.1], "range_without_RPBE": [1.4, 1.1, 0.9]}}, "from_the_gas": {"about": "Of an ideal gas that is trapped at every collision, and then either leaves or takes this step, on 15 sites a nm².", "collisions_per_site_and_s_at_10_Pa": [15000.0, 14000.0, 13000.0], "log10_chance_per_collision": {"rev-vdW-DF2": [0.0, 0.0, 0.0], "r²SCAN+rVV10": [0.0, 0.0, 0.0], "optB88-vdW": [0.0, 0.0, 0.0], "RPBE": [0.0, 0.0, 0.0], "range": [0.0, 0.0, 0.0], "range_without_RPBE": [0.0, 0.0, 0.0]}}}, "in_rev-vdW-DF2": {"apart": {"CH2NH*": "C to 2 Ta; N to 2 Ta", "CHNH*": "C to 3 Ta; N to 2 Ta", "H*": "H to 2 Ta"}, "along_the_path": {"before": {"eV_against_the_top_on_the_structures_mesh": -0.47, "parting_C1–H3_Å": 1.12, "bonded": "C to 2 Ta; N to 2 Ta"}, "top": {"eV_against_the_top_on_the_structures_mesh": 0.0, "parting_C1–H3_Å": 1.72, "bonded": "C to 2 Ta; H to 1 Ta; N to 2 Ta"}, "after": {"eV_against_the_top_on_the_structures_mesh": -0.34, "parting_C1–H3_Å": 2.91, "bonded": "C to 3 Ta; H to 1 Ta; N to 2 Ta"}}, "at_the_top": {"bonds_to_the_slab_Å": {"C1–Ta(s)": [2.29, 2.34], "H3–Ta(s)": [1.85], "N4–Ta(s)": [2.14, 2.17]}, "own_bonds_Å": {"C1–H2": 1.1, "C1–N4": 1.41, "N4–H5": 1.02}, "bader_charge_e": -1.18, "bader_charges_e": {"C1": -0.11, "H2": 0.05, "H3": -0.28, "N4": -1.23, "H5": 0.38}, "work_function_eV": {"clean": 4.28, "with_it": 4.1}, "d_band_centre_of_the_bonded_atoms_when_clean_eV": 0.94, "largest_move_of_a_slab_atom_Å": 0.18, "wavenumbers_cm-1": "738i 258 340 419 492 546 722 766 998 1076 1093 1274 1611 2993 3379", "structure_Å": "C1 0.00 0.00 0.87; H2 -0.27 -0.17 1.92; H3 -0.21 1.68 1.20; N4 1.38 0.09 0.61; H5 2.00 0.25 1.42; Ta(s) -1.42 -0.76 -0.75; Ta(s) 0.62 1.83 -0.45; Ta(s) 2.00 -0.82 -1.22"}}, "notes": ["No barrier was sought between the gas and its adsorbed state."], "run_times": ["a search for a fragment's poses with the learned potential PET-MAD (101 atoms): 188 s on 16 vCPUs (AMD EPYC).", "a search for a step's saddles with the learned potential PET-MAD (101 atoms): 831 s on 16 vCPUs (AMD EPYC).", "rev-vdW-DF2 search for a saddle and its ends in our DFT code, with the learned potential PET-MAD choosing the steps (101 atoms): 1,021 s on 16 vCPUs (AMD EPYC).", "rev-vdW-DF2 relaxation of a slab in our DFT code (96 atoms): 72 s on 16 vCPUs (AMD EPYC).", "rev-vdW-DF2 single point on a slab in our DFT code, with a search for lower electronic states, 3 runs (96 to 101 atoms): 51 to 1,938 s each on 16 vCPUs (Intel Xeon).", "r²SCAN+rVV10 single point on a slab in our DFT code, with a search for lower electronic states, 2 runs (96 to 101 atoms): 514 to 980 s each on 16 vCPUs (Intel Xeon).", "optB88-vdW single point on a slab in our DFT code, with a search for lower electronic states, 2 runs (96 to 101 atoms): 78 to 96 s each on 16 vCPUs (AMD EPYC).", "RPBE single point on a slab in our DFT code, with a search for lower electronic states, 2 runs (96 to 101 atoms): 78 to 153 s each on 16 vCPUs (AMD EPYC, Intel Xeon).", "searches for saddles and their ends with a learned potential, and not DFT (101 atoms): 9 s on one shared H100.", "rev-vdW-DF2 force constants of an adsorbate by finite differences in our DFT code (101 atoms): 678 s on 16 vCPUs (AMD EPYC)."]}